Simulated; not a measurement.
{"formula": "CrFe2Ni", "space_group": "I-4m2", "property": "relaxed structure and formation energy", "method": {"name": "r²SCAN", "program": "dft", "known_error": "On magnetic metals in our tests, it missed measured formation enthalpies by 0.08 eV per atom and volumes by 2% on average. Its competing phases and elements may have used any of our builds. Put on one zero, their energies agreed within 0.13 meV per atom in nine of ten, but about one magnetic run in fifty ended in another state."}, "notes": ["A learned potential took the relaxation's first steps, and DFT finished it. No distortion of lower symmetry was looked for, except any that an order of spins or orbitals brings, so the crystal may be unstable against one.", "The hull is built from a list of measured and predicted phases of these elements, in the same method. Most of those were relaxed by a learned potential and then loosely by DFT, which in a few left the potential's cell as it was.", "In our tests the cohesive energies of 22 transition metals missed by 0.4 eV per atom on average, and a compound carries its elements' errors in proportion.", "The states at the Fermi level are averaged over about 0.1 eV.", "A label such as Fe1 counts that element's sites, in the structure's order.", "The formation energy is relative to antiferromagnetic bcc Cr, ferromagnetic bcc Fe and ferromagnetic fcc Ni.", "r²SCAN puts the magnetic metals Cr, Fe and Co too low in energy beside many of their compounds, so one that has been made can seem unstable, most of all where that element is among its competing phases. In our tests, the formation energies of CoSb, Co₂P, Zr₂Co, HfCo₂, FeGe, FeSi and Cr₃Si lay about 0.1 to 0.2 eV per atom above measured ones, but those of Pt's alloys with Cr or Fe (CrPt₃, FePt, FePt₃ and Fe₃Pt) lay about as far below.", "r²SCAN can give a metal moments that are too large, or that the real one lacks, and can choose the wrong order."], "values": {"formation_energy_eV_per_atom": 0.082, "energy_above_hull_meV_per_atom": 141, "cohesive_energy_eV_per_atom": 4.29, "band_gap_eV": 0.0, "states_at_fermi_level_per_eV_per_atom": 0.66, "unenhanced_sommerfeld_coefficient_mJ_per_K2_per_mol_of_atoms": 1.55, "density_g_per_cm3": 7.89, "volume_Å3_per_atom": 11.71, "magnetic_order": "ferrimagnetic", "kind_of_order_is_decided_in_this_method": true, "net_moment_μB_per_formula_unit": 2.94, "dimensions_of_bonding": 3, "is_polar": false, "nearest_neighbours_Å": {"Cr–Fe": 2.51, "Fe–Ni": 2.51}, "neighbours": {"Cr": "8 Fe (4 at 2.51 and 4 at 2.57 Å) and 4 Ni at 2.57 Å [cuboctahedron]", "Fe1": "4 Cr at 2.51 Å, 4 Fe at 2.57 Å and 4 Ni at 2.57 Å [cuboctahedron]", "Fe2": "4 Ni at 2.51 Å, 4 Cr at 2.57 Å and 4 Fe at 2.57 Å [cuboctahedron]", "Ni": "8 Fe (4 at 2.51 and 4 at 2.57 Å) and 4 Cr at 2.57 Å [cuboctahedron]"}, "shortest_distances_of_other_pairs_Å": {"Cr–Cr": 3.56, "Ni–Ni": 3.56}, "lowest_mixture_of_other_formulas": [{"formula": "FeNi", "space_group": "P4/mmm", "share_of_atoms": 0.429, "formation_energy_eV_per_atom": -0.105, "structure_is_from": "the Materials Project"}, {"formula": "Fe8Ni", "space_group": "I4/mmm", "share_of_atoms": 0.321, "formation_energy_eV_per_atom": -0.044, "structure_is_from": "Alexandria"}, {"formula": "Cr", "share_of_atoms": 0.25}], "energy_above_that_mixture_meV_per_atom": 141}, "structure": {"cell": {"a": 3.555, "c": 7.41}, "sites": [["Cr", "2a", 0, 0, 0], ["Fe", "2b", 0, 0, 0.5], ["Fe", "2c", 0, 0.5, 0.25], ["Ni", "2d", 0, 0.5, 0.75]], "relaxed_in": "r²SCAN", "before_relaxation": {"source": "a calculated one from the Alexandria database", "space_group": "I-4m2", "cell": {"a": 3.556, "c": 7.186}, "sites": [["Cr", "2a", 0, 0, 0], ["Fe", "2b", 0, 0, 0.5], ["Fe", "2c", 0, 0.5, 0.25], ["Ni", "2d", 0, 0.5, 0.75]]}}, "notes_on_the_results": {"notes": ["Another structure of this formula, one from Alexandria in space group I4/mmm, lies 51 meV per atom below the crystal. That structure has a formation energy of 0.031 eV per atom and 11.7 Å³ per atom, and is listed with 4 atoms in its primitive cell. On its own mesh of k-points, that structure's gap is zero in r²SCAN."]}, "run_times": {"relaxation_and_ground_state": ["The learned potential PET-OMat, first guess at the structure, which DFT may not use (4 atoms): 12 s on 4 vCPUs (AMD EPYC).", "r²SCAN single point (4 atoms, 200 k-points, spin-polarised): 29 s on 4 vCPUs (AMD EPYC).", "r²SCAN relaxation, 3 runs (4 atoms, 864 k-points, spin-polarised): from 9 s (2 steps) to 22 s (7 steps) on 4 vCPUs (AMD EPYC), summing to 52 s.", "r²SCAN relaxation, 3 runs (spin-polarised): from 21 s (4 atoms, 4,500 k-points, 5 steps) to 30 s (8 atoms, 480 k-points, 10 steps) on 16 vCPUs (AMD EPYC), summing to 77 s.", "r²SCAN single point, 9 runs (light settings): from 6 s (4 atoms, 972 k-points) to 40 s (8 atoms, 486 k-points, spin-polarised) on 4 vCPUs, summing to 2.5 min.", "r²SCAN single point, 7 runs (8 atoms, spin-polarised): from 8 s to 16 s (both of those: 512 k-points, light settings) on 16 vCPUs (AMD EPYC), summing to 80 s.", "r²SCAN single point with band energies (4 atoms, 4,500 k-points, bands at 392 k-points, spin-polarised): 17 s on 16 vCPUs (AMD EPYC).", "Together these used 62 vCPU-minutes."]}}